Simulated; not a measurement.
{"formula": "BaSrTi2O6", "space_group": "I4mm", "property": "surface energy and band edges", "of": {"face": "(1 1 2)", "terminations": ["half a plane of O, with BaSrTi2O2 at 1.33 Å beneath it as cut", "half a plane of O, with BaSrTi2O2 at 1.46 Å beneath it as cut"]}, "method": {"name": "r²SCAN on a slab", "program": "dft"}, "notes": ["The cut leaves half of one plane on each side, and a face that ends in a whole plane can have very different values.", "The slab's two sides differ, so its energy and stress are their means, and any pair of numbers is in the order of the terminations.", "The slab is bare and stoichiometric. A learned potential (PET-OMat) chose its cut.", "The remaining notes are on the crystal's structure and ground state.", "The gap in r²SCAN is typically 20 to 30% too narrow, by our tests."], "caution": "Some of these results are doubtful; see the notes after them.", "values": {"mean_surface_energy_J_per_m2": null, "ionisation_energy_eV": null, "electron_affinity_eV": null}, "structure": {"cell": {"a": 5.574, "c": 8.021}, "sites": [["Ba", "2a", 0, 0, 0], ["Sr", "2a", 0, 0, 0.4944], ["Ti", "4b", 0, 0.5, 0.2428], ["O", "4b", 0, 0.5, 0.0125], ["O", "8c", 0.2489, 0.2489, 0.2593]], "relaxed_in": "r²SCAN", "starting_structure": "an ordered model of a disordered alloy, made by putting other elements into a structure from the Materials Project or the Crystallography Open Database and relaxing it with the learned potential PET-OMat", "slab": {"atoms": 60, "thickness_A": 16.9, "surface_cell": {"a": 5.62, "b": 7.88, "gamma": 90.0}}}, "ground_state": {"method": "r²SCAN", "program": "dft", "energy_above_hull_meV_per_atom": 10, "magnetic_order": "none"}, "notes_on_the_results": {"notes": ["As cut, the slab has an electric field inside, from a polar cut or from charge that passes between its sides, and it wasn't relaxed. Another termination of this face needn't have one. Such a field tilts a slab's levels, and makes its energy depend on its thickness. So its figures are unreliable, and none is given as a value.", "The cut breaks 13.5 Ba–O (2.77 to 2.86 Å), 13.5 Sr–O (2.72 to 2.90 Å) and 9.0 Ti–O (1.98 to 2.16 Å) bonds per nm², for the two new faces together."], "on_the_method": {"known_error": "None applies, since it gives no value."}}, "run_times": {"this_property": ["The learned potential PET-OMat, first guess at the structure, which DFT may not use (10 atoms): 9 s on 4 vCPUs (Intel Xeon).", "The learned potential PET-OMat, screening and relaxations of candidate slabs, 4 runs (at most 128 atoms): from 44 s (1 face) to 7.4 min (12 faces) on 16 vCPUs (AMD EPYC), summing to 11 min.", "r²SCAN single point, 10 runs: from 20 s (50 atoms, 16 k-points, cell with vacuum) to 3.0 min (60 atoms, 70 k-points, cell with vacuum) on 16 vCPUs (AMD EPYC), summing to 10 min.", "r²SCAN single point, 7 runs: from 9 s (10 atoms, 112 k-points) to 39 s (40 atoms, 6 k-points, cell with vacuum) on 4 vCPUs (AMD EPYC), summing to 2.4 min.", "r²SCAN relaxation in a fixed cell, 4 runs (cell with vacuum): from 11 s (30 atoms, 9 k-points, 6 steps) to 32 s (60 atoms, 6 k-points, 8 steps) on 16 vCPUs (AMD EPYC), summing to 1.7 min.", "r²SCAN single point with band energies, 2 runs (cell with vacuum): 54 s (60 atoms, 12 k-points, bands at 22 k-points) and 55 s (50 atoms, 16 k-points, bands at 24 k-points) on 16 vCPUs (AMD EPYC).", "r²SCAN single point with band energies (10 atoms, 75 k-points, bands at 1 k-point): 5 s on 4 vCPUs (AMD EPYC).", "HSE06 single point with band energies (10 atoms, 75 k-points, bands at 2 k-points): 18 s on 16 vCPUs (AMD EPYC).", "HSE06 single point, 2 runs (cell with vacuum): 3.4 min (30 atoms, 9 k-points) and 9.2 min (40 atoms, 6 k-points) on 16 vCPUs (AMD EPYC).", "Together these used 10 vCPU-hours.", "These runs were for 4 cuts of its faces together."]}}